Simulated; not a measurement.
{"formula": "RaZrV2O8", "space_group": "P-3m1", "property": "refractive index and optical absorption", "method": {"name": "r²SCAN by independent particles, moved to HSE06's gap, without excitons, local fields, phonons or spin–orbit coupling", "program": "dft", "known_error": "In our tests on 54 crystals with direct gaps over 1.2 eV, it missed the refractive index measured below the gap by 3% on average, while Abbe numbers were about a quarter too high, and absorption near the edge was often only half the measured."}, "notes": ["The onsets share the error of HSE06's gap. In our tests on 35 oxides of early transition metals to which it gave over 4 eV, HSE06's gap was always wider than the measured one, mostly an edge of absorption, by 1.0 eV on average.", "The remaining notes are on the crystal's structure and ground state.", "Nearly all the compounds of Ra from which the hull is built are copies of like elements' compounds, so a missing competing phase is likelier than usual.", "In our tests on thirteen oxides of pentavalent V, the gap in r²SCAN was from 13% narrower than the measured one to 30% wider, and more often wider."], "values": {"refractive_index_at_long_wavelengths": 1.92, "electronic_permittivity": 3.69, "refractive_index_at_589_nm": 1.97, "refractive_index_at_589_nm_by_polarisation": {"across c": 1.95, "along c": 2.01}, "birefringence_at_long_wavelengths": 0.058, "birefringence_at_589_nm": 0.057, "abbe_number": 25, "onset_of_direct_absorption_at_1_per_μm_eV": 4.81, "onset_above_band_gap_eV": 0.26, "onset_of_direct_absorption_at_10_per_μm_eV": 4.9, "direct_absorption_at_589_nm_per_μm": 0, "efficiency_of_an_ideal_solar_cell_0.5_μm_thick_by_direct_absorption_percent": 0.0}, "structure": {"cell": {"a": 5.641, "c": 7.527}, "sites": [["Ra", "1a", 0, 0, 0], ["Zr", "1b", 0, 0, 0.5], ["V", "2d", "1/3", "2/3", 0.2552], ["O", "2d", "1/3", "2/3", 0.0365], ["O", "6i", 0.1653, 0.8347, 0.3261]], "relaxed_in": "r²SCAN", "starting_structure": "a guess, made by putting other elements into another crystal's structure, with its cell estimated from like compounds, by learned potentials and a fit to DFT's volumes"}, "ground_state": {"method": "r²SCAN", "program": "dft", "energy_above_hull_meV_per_atom": 0, "magnetic_order": "none"}, "notes_on_the_results": {"notes": ["Every transition is moved up by 1.11 eV, which makes the least direct gap 4.55 eV, as in HSE06. That is also its band gap.", "The transition across r²SCAN's least direct gap, at Γ, is forbidden or nearly so: its Kane energy 2|p|²/m is under 0.01 eV. The first transition at that point whose mean Kane energy is 1 eV or more lies 0.27 eV higher.", "The polarisations' onsets lie close together: their spread, from where one reaches 1 per μm to where all do, is 0.07 eV.", "Up to 12 eV, the mean ε₂, smoothed by 0.1 eV, has peaks of 5.1 at 5.5 eV, 5.0 at 6.9 eV, 4.6 at 8.3 eV and 4.4 at 9.4 eV."]}, "run_times": {"this_property": ["HSE06 single point with band energies (12 atoms, 36 k-points, bands at 3 k-points): 19 s on 16 vCPUs (Intel Xeon).", "r²SCAN single point with independent-particle optics, 2 runs (12 atoms, 100 k-points): 11 s (1 k-point for the optics, 41 empty bands) and 6.4 min (62 empty bands, k·p interpolation between the k-points) on 4 vCPUs (AMD EPYC).", "Together these used 32 vCPU-minutes."]}}